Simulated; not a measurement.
{"title": "Selective deposition: the packing of a layer of toluidine [p-toluidine] on bare W(110)", "series": [{"series": "Selective deposition: a layer of toluidine [p-toluidine] on each surface", "what_changes": "the surface"}, {"series": "Selective deposition: a layer of each inhibitor on bare W(110)", "what_changes": "the inhibitor"}], "layer": "a layer of C₇H₈N from toluidine, held by C–W and N–W bonds", "equation": "toluidine → C₇H₈N* + ½ H₂", "notation": "A star marks what is bound to the surface.", "method": {"slab": "The slab was cut from the bulk crystal, with 4 atomic layers. The lowest 2 are held at the bulk's places. Its pattern was then repeated in a wider cell. For this record DFT relaxed all but the 42 held atoms of the slab's 84 (W₈₄), in a periodic cell of 12.94 by 12.94 Å at 118° (1.48 nm²) that is 27.5 Å high.", "dft": "Plane-wave PAW DFT, with a cutoff of 510 eV (around which the plane waves fade out), a 2×2 mesh of k-points shifted from Γ by 0.5 and 0.5 of a step, Gaussian smearing of 0.2 eV and a dipole correction. Each gas is one molecule in a box, at the same cutoff. Structures were converged on r²SCAN+rVV10's own forces, nearly always to 0.04 eV/Å, and to 0.1 unless a doubt says otherwise, by our optimiser, in which a learned potential only chooses the next point. Each energy is then a single point with a search for lower electronic states, magnetic ones included. The values in optB88-vdW, rev-vdW-DF2 and RPBE are such single points on r²SCAN+rVV10's structures, and not those methods' own minima or saddles. RPBE has no dispersion term, so can put a state that dispersion binds, as it does a large adsorbed molecule, far too high.", "form": "Its form is the product of a first reaction on the clean face: scission of one of its C–H bonds. Our rule on r²SCAN+rVV10's rates picked it as the likeliest to last, of the forms that were calculated. The hydrogen that it leaves on the face is taken to go as H₂, with no barrier calculated. The fragment may well go on to lose more, which this layer leaves out.", "search": "Molecules were added one at a time, from 405 starts in all, which the potential PET-MAD (PET-MAD-S 1.6, learned from r²SCAN without spin), with D3(BJ) added, relaxed and ranked. The molecules could change their sites, and evenly spaced starts were tried too. The best were also annealed from 450 K with a second learned potential. At each listed coverage DFT took a few steps from the best few of each search, and relaxed the lowest. A lower packing may exist."}, "known_errors": ["This method's transition states missed our check against measurements: r²SCAN+rVV10 put 18 of 19, mostly of small molecules on silicon and metals, lower against the gas than experiments do, and was off by 0.38 eV on average (76% of their mean size, or 3.7 decades in a rate at 250 °C), and rev-vdW-DF2 by 0.30 eV (59%). A second check judged r²SCAN+rVV10's mean errors by pass marks that we fixed beforehand. Its measurements are mostly of small molecules, and its desorptions mostly of weakly bound ones, near 200 K. The 55 free-energy barriers to desorption from metals were 22% off, mostly too high, which passes, but is no better than guessing one value for all (rev-vdW-DF2 was 30% off, mostly too low, and misses). Without Au and Ag r²SCAN+rVV10's error is 32%, which would miss. The 31 on bare oxides and graphite were 18% off, which passes (rev-vdW-DF2 was 29% off, and misses). The 20 prefactors of desorption were 1.5 decades off, mostly too high, which only just passes, but is no better than guessing one value for all. The 16 free-energy barriers to a first reaction on metals were 26% off, mostly too low, which misses (rev-vdW-DF2 was 26% off, mostly too low, and misses). The 14 free-energy barriers to a layer's decomposition on metals were 51% off, mostly too high, which misses, and is no better than guessing one value for all (rev-vdW-DF2 was 50% off, and misses). The worst was four times too high, in a perfect layer that left its fragments no free site, and 3 more layers gave no value. The 10 chances that a precursor reacts at a collision were 4.2 decades off, too high in 8, which misses, and is no better than guessing one value for all (rev-vdW-DF2 was 4.0 decades off, too high in 8, and misses). About half of those references are our estimates from the dose that saturates a face, whereas the calculation is for its best site. The 12 chances that H₂ or CH₄ reacts at a collision with a metal were 1.6 decades off, too high in 12, which passes (rev-vdW-DF2 was 1.0 decades off, too high in 10, and passes). The 43 full layers' densities were 27% off, which misses. On metals the outcome was right for 42 of 43 molecules that react on heating, and 18 of 27 that leave whole, which misses. Another 5 of its slowest cases hadn't ended. No rate was checked for a precursor of Mo, Ru or Hf, on a native oxide, or for any precursor on a layer.", "Of 30 random early layers that were searched again, twice as hard and from another seed, 28 (nine on conductors) were compared in r²SCAN+rVV10, as the other two had since been given another form. The full layer's count changed in 10 (36%), by one molecule in seven and by two in three, so its density is rough. At the same coverage the mean energy of adding moved by 0.05 eV on average (4% of its mean size), either way. The first molecule's moved by over 0.1 eV in five, and by 0.69 eV (32%) at most.", "Every molecule takes one form, that of the first on the clean face, and counts only if it lies about as close to the face as that. Later reactions, such as further bonds to the face or cross-links, are left out, as are the barriers to adding each molecule. The cell holds a whole number of molecules, so the density comes in steps of 0.67 per nm². A real layer has disorder and gaps that so small a cell can't show.", "Energies are electronic ones, extrapolated to no smearing, with no zero-point, thermal or entropy terms and no spin–orbit coupling. They hold for this slab and coverage, and the slab's size wasn't varied for this case.", "These are calculated steps on ideal slabs, and no forecast of whether or where a film grows, even where the methods agree. A rule that we built on such steps called 22 of 50 published cases of selective deposition rightly (44%), where always saying “no selectivity” gets 25."], "coverages": {"about": "An energy of adding is the equation's, for each molecule that was added since the row before, and is negative where that is favourable. Heights are those of each molecule's top atom above the clean face's four highest heavy atoms. The hidden share and the widest opening (a circle's diameter) are of the molecules' van der Waals spheres, seen from straight above. The spacing is the mean distance to the nearest molecule's foot. Charges are Bader's, for each molecule's largest fragment. All but the energies are r²SCAN+rVV10's.", "in_order": [{"molecules": 0, "per_nm2": 0.0, "dipole_e_Å": 0.07, "work_function_eV": 4.96}, {"molecules": 1, "per_nm2": 0.7, "energy_of_adding_eV": {"r²SCAN+rVV10": -3.6, "rev-vdW-DF2": -3.09, "optB88-vdW": -2.75, "RPBE": -0.93}, "bonds_to_the_face": {"C–W": {"for_each_molecule": 11.0, "mean_Å": 2.44}, "N–W": {"for_each_molecule": 1.0, "mean_Å": 2.24}}, "heights_Å": [2.9], "spacing_Å": 12.9, "hidden_share": 0.31, "widest_opening_Å": 7.2, "charge_e": -1.34, "dipole_e_Å": 0.98, "work_function_eV": 3.85}, {"molecules": 2, "per_nm2": 1.3, "bonds_to_the_face": {"C–W": {"for_each_molecule": 12.0, "mean_Å": 2.45}, "N–W": {"for_each_molecule": 1.0, "mean_Å": 2.24}}, "heights_Å": [2.9, 2.9], "spacing_Å": 6.4, "hidden_share": 0.61, "widest_opening_Å": 5.7, "charge_e": -1.54, "dipole_e_Å": 1.62, "work_function_eV": 3.07}, {"molecules": 3, "per_nm2": 2.0, "is": "the full layer", "bonds_to_the_face": {"C–W": {"for_each_molecule": 11.3, "mean_Å": 2.44}, "N–W": {"for_each_molecule": 1.0, "mean_Å": 2.24}}, "heights_Å": [2.9, 3.0, 3.1], "spacing_Å": 6.7, "hidden_share": 0.89, "widest_opening_Å": 1.7, "charge_e": -1.69, "dipole_e_Å": 2.05, "work_function_eV": 2.56}, {"molecules": 4, "per_nm2": 2.7, "is": "one more than the full layer", "bonds_to_the_face": {"C–W": {"for_each_molecule": 8.0, "mean_Å": 2.38}, "N–W": {"for_each_molecule": 0.2, "mean_Å": 2.24}}, "heights_Å": [3.0, 4.3, 5.0, 5.3], "spacing_Å": 6.0, "hidden_share": 0.96, "widest_opening_Å": 1.2, "charge_e": -1.35, "dipole_e_Å": 1.93, "work_function_eV": 2.7}]}, "full_layer": {"criterion": "By our own criterion the layer is full once further molecules would each gain over 2.0 eV less than the first, on average. That is, roughly and within bounds of our own, how much more weakly a molecule could bind and still be taken up and stay at 200 °C.", "molecules": 3, "per_nm2": 2.0, "count_by_each_method_among_the_listed_coverages": {"r²SCAN+rVV10": 3, "rev-vdW-DF2": 3, "optB88-vdW": 3, "RPBE": 3}}, "values": [{"quantity": "the energy of adding the first molecule", "eV": {"r²SCAN+rVV10": -3.6, "rev-vdW-DF2": -3.09, "optB88-vdW": -2.75, "RPBE": -0.93}, "agreement": "The slab's 3 methods with dispersion agree on the sign, and span 0.85 eV, or 24% of r²SCAN+rVV10's value. RPBE, without dispersion, has the same sign as r²SCAN+rVV10."}, {"quantity": "the mean energy of adding a molecule, up to the full layer", "eV": {"r²SCAN+rVV10": -3.04, "rev-vdW-DF2": -2.59, "optB88-vdW": -2.27, "RPBE": -0.26}, "agreement": "The slab's 3 methods with dispersion agree on the sign, and span 0.77 eV, or 25% of r²SCAN+rVV10's value. RPBE, without dispersion, has the same sign as r²SCAN+rVV10."}], "notes": ["On a 3×3 mesh of k-points, r²SCAN+rVV10 moves the first molecule's energy by -0.13 eV (4%).", "On a 3×3 mesh of k-points, r²SCAN+rVV10 moves the full layer's mean energy by -0.03 eV (1%)."], "structure": {"about": "The full layer as r²SCAN+rVV10 relaxed it, in Å, without the hydrogens on carbon. The vacuum lies along +z.", "cell_in_the_plane": [[12.94, 0.0], [-5.99, 11.47]], "molecules": ["C 4.09 6.40 14.55; C 4.84 7.62 14.86; C 6.28 7.61 14.71; C 7.02 8.84 14.92; C 6.27 10.06 14.76; N 6.98 11.28 14.94; C 4.83 10.15 14.93; C 4.13 8.89 14.84; H 7.90 11.16 15.34; H 6.44 11.98 15.43", "C 4.49 -1.69 14.50; C 5.21 -0.46 14.85; C 6.66 -0.46 14.79; C 7.43 0.76 14.92; C 6.67 1.99 14.74; N 7.40 3.20 14.94; C 5.23 2.07 14.90; C 4.52 0.81 14.71; H 8.28 3.06 15.43; H 6.85 3.94 15.36", "C -3.19 5.49 14.62; C -1.86 4.89 14.73; C -1.69 3.42 14.77; C -0.30 2.95 14.94; C 0.75 3.91 14.68; N 2.13 3.54 14.89; C 0.58 5.35 14.79; C -0.76 5.80 14.94; H 2.25 2.58 15.17; H 2.61 4.16 15.54"], "atoms_of_the_face_that_they_are_bonded_to": "W 2.34 3.76 12.66; W -0.63 8.20 12.63; W -0.77 10.92 12.70; W 4.99 2.21 12.71; W 4.78 4.92 12.63; W 4.60 7.63 12.72; W 7.75 0.54 12.73; W 7.50 3.29 12.70; W 4.43 10.39 12.74; W 10.00 4.39 12.69; W -3.12 7.08 12.59; W 7.19 8.72 12.72; W 0.05 0.01 12.73; W -0.18 2.68 12.75; W -0.39 5.56 12.73; W -3.26 9.77 12.64"}, "run_times": ["search for a layer's packing with the learned potential PET-MAD and D3(BJ), 4 runs (100 to 148 atoms): 255 to 527 s each on 32 vCPUs (AMD EPYC).", "r²SCAN+rVV10 relaxation, with the learned potential PET-MAD choosing the steps, 3 runs (84 to 116 atoms): 109 to 616 s each on 16 vCPUs (AMD EPYC, Intel Xeon).", "r²SCAN+rVV10 single point, with a search for lower electronic states, 7 runs (84 to 148 atoms): 734 to 1,492 s each on 16 vCPUs (AMD EPYC, Intel Xeon).", "anneals by molecular dynamics, and relaxations with a learned potential, and not DFT, 4 runs (100 to 148 atoms): 126 to 153 s each on one shared H100.", "r²SCAN+rVV10 start of a relaxation, with the learned potential PET-MAD choosing the steps, 20 runs (100 to 148 atoms): 122 to 767 s each on 16 vCPUs (AMD EPYC, Intel Xeon).", "r²SCAN+rVV10 relaxation of a molecule in the DFT code, with the learned potential PET-MAD choosing the steps, 2 runs (2 to 17 atoms): 13 to 72 s each on 8 vCPUs (AMD EPYC, Intel Xeon).", "r²SCAN+rVV10 single point of a molecule in the DFT code, with a search for lower electronic states, 2 runs (2 to 17 atoms): 14 to 167 s each on 8 vCPUs (AMD EPYC, Intel Xeon).", "search for a layer's weakest molecule with the learned potential PET-MAD and D3(BJ) (132 atoms): 30 s on 16 vCPUs (AMD EPYC).", "rev-vdW-DF2 single point, with a search for lower electronic states, 6 runs (84 to 148 atoms): 321 to 1,612 s each on 16 vCPUs (AMD EPYC, Intel Xeon).", "optB88-vdW single point, with a search for lower electronic states, 6 runs (84 to 148 atoms): 448 to 1,464 s each on 16 vCPUs (AMD EPYC, Intel Xeon).", "RPBE single point, with a search for lower electronic states, 6 runs (84 to 148 atoms): 444 to 1,268 s each on 16 vCPUs (AMD EPYC, Intel Xeon).", "rev-vdW-DF2 single point of a molecule in the DFT code, with a search for lower electronic states, 2 runs (2 to 17 atoms): 14 to 49 s each on 8 vCPUs (AMD EPYC, Intel Xeon).", "optB88-vdW single point of a molecule in the DFT code, with a search for lower electronic states, 2 runs (2 to 17 atoms): 14 to 47 s each on 8 vCPUs (AMD EPYC, Intel Xeon).", "RPBE single point of a molecule in the DFT code, with a search for lower electronic states, 2 runs (2 to 17 atoms): 7 to 27 s each on 8 vCPUs (AMD EPYC, Intel Xeon).", "r²SCAN+rVV10 single point, with a search for lower electronic states, 3 runs (84 to 132 atoms): 567 to 1,830 s each on 32 vCPUs (AMD EPYC, Intel Xeon)."]}